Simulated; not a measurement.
{"formula": "TiTa2Ru", "space_group": "I4/mmm", "property": "Bader charges", "method": {"name": "r²SCAN, with Bader's analysis of the density", "program": "our DFT code", "known_error": "In our tests on over 100 crystals, our DFT code's and VASP's mean charges of an element differed by 0.01 e in the median, and by about 0.3 e at most, in perchlorates, where our DFT code's match a calculation with all the electrons."}, "notes": ["Sites are numbered by element in the order of the structure's list, and are given only where an element's atoms differ by 0.05 e or more.", "A Bader charge is not an oxidation state: in a salt it's usually smaller, and in an alloy it also counts how the atoms share the space.", "Our own script averages the atoms' charges, and gives any maximum of the density on a bond between two like atoms of a non-metal or metalloid to those atoms.", "Electrons between the atoms, as in an electride, count as an atom's unless the density has a maximum there.", "The values leave out spin–orbit coupling."], "structure": {"cell": {"a": 4.438, "c": 13.303}, "sites": [["Ti", "4e", 0, 0, 0.1341], ["Ta", "4c", 0, 0.5, 0], ["Ta", "4e", 0, 0, 0.3684], ["Ru", "4d", 0, 0.5, 0.25]], "relaxed_in": "r²SCAN", "starting_structure": "a calculated one from the Alexandria database"}, "values": {"mean_charges_e": {"Ti": 1.26, "Ta": 0.06, "Ru": -1.38}, "charges_of_unlike_sites_e": {"Ta1": -0.24, "Ta2": 0.37}, "mean_basin_volumes_Å3": {"Ti": 10.1, "Ta": 17.8, "Ru": 19.7}}, "ground_state": {"method": "r²SCAN", "program": "our DFT code", "energy_above_hull_meV_per_atom": 58, "magnetic_order": "none"}, "run_times": {"this_property": ["Our DFT code, r²SCAN single point with Bader charges (8 atoms, 800 k-points): 49 s on 4 vCPUs (AMD EPYC)."]}}